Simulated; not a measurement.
{"formula": "Fe4CoGa2", "space_group": "R-3m", "property": "magnetic ground state among collinear orders", "method": {"name": "r²SCAN", "program": "dft", "known_error": "On metals of V to Ni other than oxides and halides in our tests, it told rightly whether a magnet has a net moment or is an antiferromagnet in 82 of 96, made strong magnets' net moments 14% too large on average, and gave moments to 13 of 22 that have no magnetic order. Its competing phases and elements may have used one too. Put on one zero, their energies agreed within 0.13 meV per atom in nine of ten, but about one magnetic run in fifty ended in another state."}, "notes": ["The moments are spins alone, and a site's is that within a sphere whose radius is about 0.4 of its atom's shortest bond.", "A label such as Fe1 counts that element's sites, in the structure's order.", "Moments that are too large can reverse the polarisation's sign, as they do in iron.", "r²SCAN puts the magnetic metals Cr, Fe and Co too low in energy beside many of their compounds, so one that has been made can seem unstable, most of all where that element is among its competing phases.", "In our tests r²SCAN made most magnetic metals' net moments too large, a few by over half. A weak moment can be several times too large, and even a large one may not be real."], "caution": "Some of these results are doubtful; see the notes after them.", "values": {"magnetic_order": "ferromagnetic", "kind_of_order_is_decided_in_this_method": true, "net_moment_μB_per_formula_unit": 11.41, "magnetisation_T": 1.57, "site_moments_μB": {"Fe1": 2.69, "Fe2": 2.59, "Co": 1.51, "Ga": -0.09}, "spin_polarisation_at_fermi_level_percent": -43, "list_of_orders": [{"order": "parallel spins", "energy_meV_per_magnetic_atom": 0}, {"order": "spins opposed in none of the Fe2–Fe2 pairs at 2.36 Å, none of the Co–Fe1 pairs at 2.40 Å and 1/3 of the Fe1–Fe2 pairs at 2.46 Å", "energy_meV_per_magnetic_atom": 99}, {"order": "spins opposed in half of the Fe2–Fe2 pairs at 2.36 Å, half of the Co–Fe1 pairs at 2.40 Å and 1/6 of the Fe1–Fe2 pairs at 2.46 Å (1.1 μB on Co)", "energy_meV_per_magnetic_atom": 127}, {"order": "spins opposed in all of the Fe2–Fe2 pairs at 2.36 Å, none of the Co–Fe1 pairs at 2.40 Å and none of the Fe1–Fe2 pairs at 2.46 Å", "energy_meV_per_magnetic_atom": 145}]}, "structure": {"cell": {"a": 4.099, "c": 17.492}, "sites": [["Fe", "6c", 0, 0, 0.137], ["Fe", "6c", 0, 0, 0.4326], ["Co", "3a", 0, 0, 0], ["Ga", "6c", 0, 0, 0.2812]], "relaxed_in": "r²SCAN", "starting_structure": "a calculated one from the Alexandria database"}, "ground_state": {"method": "r²SCAN", "program": "dft", "energy_above_hull_meV_per_atom": 64}, "notes_on_the_results": {"notes": ["By their coarse meshes of k-points, the list's energies can be several meV off.", "The polarisation is averaged over about 0.1 eV, and is negative since it favours the minority spin.", "This is the lowest state found from 20 collinear starts. The list's distances and energies, per Fe or Co atom, are from rougher runs with fewer k-points, on the structure relaxed from parallel spins. With the two compared states relaxed and with the full k-points, the best other state lies 81 meV per Fe or Co atom higher. The list leaves out further states, from +184 up."]}}